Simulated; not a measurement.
{"formula": "Pd5Bi4", "space_group": "C2/m", "property": "orbital make-up of the electronic states", "method": {"name": "r²SCAN, with Löwdin's projections of the states", "program": "our DFT code", "known_error": "In our tests on 61 crystals, our DFT code and VASP agreed within 0.05 eV on a centre and 1 point on a share nine times in ten, but another choice of orbitals often changes a share by 10 to 60% of itself, and typically moves a centre by 0.1 eV, or by 0.3 for an early metal's d and 0.7 for a metal's p."}, "notes": ["Our DFT code projects the states on free atoms' orbitals, made orthogonal by Löwdin's method, and our own script averages over energy, so counts and shares are approximate.", "A shell's centre is the mean energy of the middle 80% of its filled states, over all its element's atoms, and its marks are the means around their 10% and 90% points. Its count includes its share of the bonds, so a formally empty shell has one too.", "Energies are from the Fermi level, and states are counted down to −12 eV, or −17 for Bi 6s and Bi 6p. A shell may have gaps between its marks, so its centre is a mean and needn't be a level. Weight in a distant band can pull a mark far out, and the centre too.", "Densities of states are of both spins, and are converged to about 5%, except beside narrow peaks and in dips. Those at the Fermi level are averaged over about 0.1 eV, so beside a steep edge they take in its tail.", "The rest of the states lies in shells that aren't named, such as most elements' outer s, or in no orbital, as between the atoms. Most metals' empty p shells aren't projected on, so their neighbours' counts and shares take in part of that weight.", "These states are calculated without spin–orbit coupling, which would split Bi 6p."], "structure": {"cell": {"a": 10.488, "b": 3.783, "c": 10.492, "beta": 115.8}, "sites": [["Pd", "2a", 0, 0, 0], ["Pd", "4i", 0.3643, 0, 0.3849], ["Pd", "4i", 0.4384, 0, 0.1576], ["Bi", "4i", 0.0919, 0, 0.3856], ["Bi", "4i", 0.2778, 0, 0.8501]], "relaxed_in": "r²SCAN", "starting_structure": "a calculated one from the Open Quantum Materials Database"}, "values": {"filled_shells": {"Pd 4d": {"electrons_per_atom": 9.4, "centre_eV": -2.89, "lower_mark_eV": -4.5, "upper_mark_eV": -1.4}, "Bi 6s": {"electrons_per_atom": 1.8, "centre_eV": -10.93, "lower_mark_eV": -12.3, "upper_mark_eV": -3.8}, "Bi 6p": {"electrons_per_atom": 3.0, "centre_eV": -3.47, "lower_mark_eV": -5.7, "upper_mark_eV": -0.6}}, "states_at_the_fermi_level_per_eV_per_atom": 0.46, "mean_states_per_eV_per_atom_in_ranges_from_the_fermi_level": {"−1.5 to 0 eV": 0.64, "−0.3 to 0 eV": 0.47, "0 to 0.3 eV": 0.44, "0 to 1.5 eV": 0.4}, "shares_at_the_fermi_level_percent": {"Bi 6p": 52, "Pd 4d": 33, "Bi 6s": 6, "the rest": 10}, "states_at_the_fermi_level_per_eV_per_atom_of_its_element": {"Pd 4d": 0.27, "Bi 6s": 0.059, "Bi 6p": 0.53}}, "ground_state": {"method": "r²SCAN", "program": "our DFT code", "energy_above_hull_meV_per_atom": 73, "magnetic_order": "none"}, "notes_on_the_results": {"notes": ["Within 1.5 eV of the Fermi level the density of states, per eV and atom and averaged over about 0.1 eV, is highest (0.97) at −1.35 eV. Within 1.5 eV of the Fermi level it is lowest (0.35) at +1.30 eV."]}, "run_times": {"this_property": ["Our DFT code, r²SCAN single point with density of states (9 atoms, 10×10×10 k-mesh, 19×19×19 k-mesh for the density of states): 2.3 min on 16 vCPUs (AMD EPYC)."]}}